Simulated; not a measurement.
{"material": "amorphous SiO₂/largely crystalline HfO₂ with an oxide layer of 75% Na and 25% Li", "family": "dipole layers between amorphous silica and largely crystalline hafnia", "design": {"dopant": "Li", "codopant": "Na", "share": 75}, "added_cations_1e14_per_cm2": {"Li": 1.81, "Na": 5.44}, "method": "Learned potentials made this structure. NEP89 quenched the two films, and PET-MAD relaxed them, and then, with every mass set to 25 u, melted the middle of the stack at 5000 K, held it at 3200 K for 4.5 ps, cooled it to 1400 K in 9 ps and then to 100 K, and relaxed it. r²SCAN at 500 eV (PAW, Γ point, dipole correction) then relaxed it for up to 12 steps, towards 0.12 eV/Å. Atoms tagged 0 stayed where the potentials put them, and those tagged 2 moved as one body. The undoped stacks' and crystalline oxides' values were calculated beforehand in the DFT code, with the same PAW files. A threshold shift is the vacuum step of a blank, which is the same stack with a layer of HfO₂, less this stack's.", "check_against_measurements": "This method missed its check: for six elements, differences between mean shifts were 0.32 V off, where 0.25 was allowed and predicting no change gives 0.44. That supports a large change's direction, and not its size. The other quantities are unchecked. No measured shift was compared for Li. No measured shift was compared for Na.", "limits": "There is no silicon channel, gate metal or fixed charge, and the layer was put at the interface by hand. The potentials have no explicit long-range electrostatics. PET-MAD's energies favour large dipoles more than r²SCAN's do, so it probably exaggerates differences between layers. The slab's free faces can set its gap. The melt's height is fixed by an assumed volume for each oxide, which the added thickness mostly repeats.", "note": "This is one small glass. Its step scatters from glass to glass by 0.6 to 1.2 V, depending on the layer, so only the mean of many is a prediction. A state's shares are as the DFT code divides it among the atoms, and another division would give other shares.", "zero_of_the_shifts": "The blank only adds HfO₂ to HfO₂, which should shift nothing, yet its vacuum step lies 0.26 ± 0.05 V from that of the stack with no layer, for an unknown cause. So the zero of these shifts is unsure by about that much, and those from the blank were mostly more negative than the measured ones.", "threshold_shift_of_all_cells_V": {"mean": -1.454, "standard_error": 0.088, "cells": 125, "mean_from_the_stack_with_no_layer": -1.189}, "r2SCAN": {"vacuum_step_hafnia_less_silica_eV": -0.035, "slab_gap_eV": 4.084, "highest_filled_state_shares": {"Si": 0.01, "O": 0.94, "Hf": 0.04, "Na": 0.01, "Li": 0.0}, "lowest_empty_state_shares": {"Si": 0.02, "O": 0.43, "Hf": 0.53, "Na": 0.01, "Li": 0.0}, "threshold_shift_V": -1.878, "largest_force_left_eV_per_angstrom": 0.119, "dopants": {"Li": {"effective_coordination_number": 2.91, "oxygen_bond_angstrom": 1.879, "share_of_its_oxygens_on_Si": 0.67, "share_of_its_oxygens_on_Hf": 0.5}, "Na": {"effective_coordination_number": 4.61, "oxygen_bond_angstrom": 2.397, "share_of_its_oxygens_on_Si": 0.75, "share_of_its_oxygens_on_Hf": 0.58}}, "Si_O_Si_bridges": 43, "oxygens_on_one_Si": 11, "O_O_bonds": 0}, "structure_from_the_learned_potentials": {"cell_angstrom": [10.5, 10.5, 28.0], "elements": "Si Si O O O O Si Si O Si Si Si O O Si O O O O O Si Si Si O Si Si O O Si Si O Si O O O O O Si Si O O O O O O O O O O O Si O Si O O O Si O O O Si O O O O O O O O Si Si O O O O O O O O Hf Hf O Hf Hf O O Hf O O Hf Hf O O O Hf O O O O O O O Hf O O Hf Hf Hf Hf O O Hf Hf O O O Hf Hf O O O O O O Hf O O Hf Hf O O O O Hf O O Hf O O O Hf O Hf O Na Na Na O Li O Li O Na Na O Na", "tags": "010100010111011111010101011000001110111100011011101101011010000110011010122222112222222112211212121211111112222112212221112122121212211111221111111111111111", "positions_angstrom": [[0.085, 1.847, 6.292], [1.107, 8.213, 9.342], [5.733, 1.923, 8.954], [1.558, 2.711, 11.831], [9.48, 2.924, 5.66], [9.494, 8.159, 6.231], [8.336, 3.964, 6.287], [2.629, 9.213, 11.91], [6.788, 7.422, 6.002], [2.739, 3.774, 11.194], [6.864, 1.262, 9.899], [3.927, 4.369, 13.98], [6.843, 3.628, 5.713], [4.996, 3.253, 14.432], [5.318, 9.203, 10.671], [2.396, 4.091, 14.334], [6.126, 8.442, 11.896], [1.907, 10.218, 12.951], [8.656, 5.58, 6.183], [7.953, 6.746, 12.771], [0.212, 9.227, 6.583], [0.192, 3.701, 11.406], [4.4, 2.756, 8.559], [7.45, 2.158, 13.918], [8.275, 7.118, 6.663], [8.827, 7.175, 9.704], [1.549, 9.055, 10.648], [4.267, 8.167, 5.22], [3.259, 9.254, 5.97], [3.869, 7.798, 8.339], [1.657, 8.867, 5.859], [5.261, 3.991, 5.974], [3.85, 9.484, 14.694], [10.44, 7.13, 9.663], [9.358, 0.359, 14.925], [4.216, 2.88, 5.348], [4.028, 9.947, 11.316], [7.737, 8.254, 12.184], [8.425, 5.429, 11.944], [3.582, 3.24, 9.894], [1.594, 2.156, 5.742], [10.28, 0.24, 6.096], [2.362, 7.375, 8.766], [4.815, 8.021, 9.659], [3.023, 7.765, 12.456], [8.092, 7.309, 8.284], [8.349, 1.51, 9.3], [3.868, 4.347, 12.242], [6.949, 1.774, 11.445], [3.715, 9.208, 7.541], [7.909, 2.65, 12.479], [8.246, 5.826, 10.376], [5.203, 6.975, 5.899], [9.527, 2.541, 12.194], [8.313, 3.641, 7.868], [6.655, 9.864, 14.993], [8.235, 9.705, 14.837], [0.012, 2.103, 7.893], [8.464, 8.39, 10.732], [4.516, 6.73, 7.339], [3.172, 1.799, 6.019], [5.078, 5.465, 5.274], [3.427, 1.845, 7.63], [9.968, 5.009, 12.236], [9.995, 3.566, 9.94], [3.462, 0.288, 5.463], [4.916, 3.97, 7.586], [6.372, 10.208, 9.984], [8.394, 9.305, 13.187], [9.313, 2.744, 8.761], [10.256, 7.919, 16.104], [0.502, 9.185, 8.201], [3.388, 4.532, 17.092], [4.314, 4.189, 20.967], [1.837, 2.434, 22.725], [4.646, 5.939, 22.779], [9.896, 2.432, 22.779], [1.837, 5.936, 22.725], [7.871, 1.267, 16.849], [9.662, 4.934, 17.348], [3.203, 9.436, 21.252], [7.086, 9.437, 22.723], [5.791, 7.685, 22.353], [0.54, 4.181, 22.354], [4.314, 0.687, 20.968], [1.786, 7.686, 20.766], [0.539, 7.682, 22.353], [1.148, 1.448, 15.182], [2.936, 0.115, 16.819], [0.542, 0.682, 22.355], [8.454, 9.435, 21.252], [0.568, 3.433, 17.381], [5.852, 7.866, 16.751], [9.566, 0.683, 20.967], [6.679, 2.704, 15.708], [7.036, 7.682, 20.766], [0.188, 0.731, 17.878], [1.837, 9.434, 22.725], [3.146, 7.314, 16.93], [7.088, 5.937, 22.726], [0.402, 8.329, 17.522], [10.099, 6.297, 15.951], [9.91, 1.752, 16.383], [5.335, 1.29, 16.123], [8.767, 8.501, 15.798], [5.021, 9.844, 16.298], [2.104, 4.252, 18.575], [3.203, 5.938, 21.252], [5.789, 0.685, 22.354], [4.645, 9.435, 22.779], [7.084, 2.434, 22.724], [1.954, 10.105, 15.031], [1.954, 7.528, 18.538], [9.897, 5.933, 22.776], [1.786, 4.185, 20.769], [0.834, 8.443, 14.98], [8.453, 2.432, 21.253], [8.454, 5.933, 21.251], [4.643, 2.438, 22.78], [8.777, 3.512, 16.135], [5.548, 9.865, 18.362], [4.381, 5.857, 14.573], [9.564, 4.181, 20.968], [8.0, 9.413, 19.081], [3.203, 2.437, 21.252], [7.036, 0.684, 20.767], [2.789, 2.363, 19.059], [5.788, 4.186, 22.355], [6.52, 8.136, 18.667], [7.034, 4.186, 20.769], [5.736, 2.472, 18.601], [1.786, 0.687, 20.767], [9.564, 7.684, 20.965], [6.685, 4.22, 18.73], [8.373, 5.488, 18.775], [3.081, 5.946, 19.244], [7.033, 0.97, 18.643], [5.728, 6.096, 18.659], [4.315, 7.687, 20.965], [9.896, 9.432, 22.778], [1.987, 0.583, 18.569], [0.735, 5.786, 18.371], [4.746, 6.026, 16.8], [2.755, 9.331, 19.173], [1.833, 5.722, 15.686], [10.213, 0.37, 12.706], [5.419, 0.803, 13.47], [7.439, 4.207, 12.254], [1.496, 2.632, 13.816], [1.535, 4.817, 10.889], [3.784, 7.676, 14.183], [8.225, 2.581, 19.182], [4.868, 6.397, 11.966], [1.251, 6.414, 12.52], [6.266, 4.462, 16.682], [3.363, 2.47, 16.156]]}, "structure_after_r2SCAN": {"cell_angstrom": [10.5, 10.5, 28.0], "elements": "Si Si O O O O Si Si O Si Si Si O O Si O O O O O Si Si Si O Si Si O O Si Si O Si O O O O O Si Si O O O O O O O O O O O Si O Si O O O Si O O O Si O O O O O O O O Si Si O O O O O O O O Hf Hf O Hf Hf O O Hf O O Hf Hf O O O Hf O O O O O O O Hf O O Hf Hf Hf Hf O O Hf Hf O O O Hf Hf O O O O O O Hf O O Hf Hf O O O O Hf O O Hf O O O Hf O Hf O Na Na Na O Li O Li O Na Na O Na", "tags": "010100010111011111010101011000001110111100011011101101011010000110011010122222112222222112211212121211111112222112212221112122121212211111221111111111111111", "positions_angstrom": [[0.085, 1.847, 6.292], [1.093, 8.198, 9.335], [5.733, 1.923, 8.954], [1.553, 2.63, 11.696], [9.48, 2.924, 5.66], [9.494, 8.159, 6.231], [8.336, 3.964, 6.287], [2.624, 9.176, 11.874], [6.788, 7.422, 6.002], [2.711, 3.742, 11.154], [6.867, 1.242, 9.892], [4.007, 4.112, 13.851], [6.843, 3.628, 5.713], [5.225, 3.14, 14.226], [5.305, 9.189, 10.645], [2.561, 3.559, 14.229], [6.088, 8.41, 11.862], [1.9, 10.166, 12.935], [8.656, 5.58, 6.183], [7.863, 6.662, 12.716], [0.212, 9.227, 6.583], [0.186, 3.662, 11.407], [4.4, 2.756, 8.559], [7.618, 1.948, 13.946], [8.275, 7.118, 6.663], [8.824, 7.093, 9.693], [1.498, 9.057, 10.637], [4.267, 8.167, 5.22], [3.259, 9.254, 5.97], [3.869, 7.798, 8.339], [1.657, 8.867, 5.859], [5.261, 3.991, 5.974], [3.684, 9.148, 14.618], [10.441, 7.09, 9.641], [9.504, -0.052, 14.901], [4.216, 2.88, 5.348], [4.008, 9.934, 11.273], [7.687, 8.172, 12.126], [8.393, 5.338, 11.937], [3.538, 3.264, 9.825], [1.594, 2.156, 5.742], [10.28, 0.24, 6.096], [2.362, 7.375, 8.766], [4.829, 8.007, 9.631], [2.999, 7.691, 12.312], [8.092, 7.309, 8.284], [8.343, 1.5, 9.27], [3.902, 4.252, 12.15], [6.975, 1.703, 11.45], [3.715, 9.208, 7.541], [7.945, 2.545, 12.515], [8.253, 5.733, 10.356], [5.203, 6.975, 5.899], [9.558, 2.476, 12.159], [8.313, 3.641, 7.868], [6.668, 9.526, 14.898], [8.254, 9.421, 14.756], [0.012, 2.103, 7.893], [8.429, 8.306, 10.691], [4.516, 6.73, 7.339], [3.172, 1.799, 6.019], [5.078, 5.465, 5.274], [3.427, 1.845, 7.63], [9.941, 4.958, 12.248], [9.992, 3.572, 9.928], [3.462, 0.288, 5.463], [4.916, 3.97, 7.586], [6.361, 10.189, 9.951], [8.398, 9.228, 13.072], [9.313, 2.744, 8.761], [10.288, 7.55, 15.728], [0.502, 9.185, 8.201], [3.365, 4.235, 16.959], [4.211, 3.907, 20.806], [1.735, 2.152, 22.564], [4.544, 5.657, 22.618], [9.794, 2.15, 22.618], [1.735, 5.654, 22.564], [7.902, 0.811, 16.66], [9.653, 4.69, 17.197], [3.101, 9.154, 21.091], [6.984, 9.156, 22.562], [5.689, 7.403, 22.192], [0.437, 3.899, 22.193], [4.211, 0.405, 20.807], [1.684, 7.405, 20.605], [0.436, 7.401, 22.192], [1.12, 1.195, 15.119], [2.88, -0.145, 16.702], [0.44, 0.4, 22.193], [8.352, 9.153, 21.09], [0.556, 3.209, 17.211], [5.745, 7.611, 16.644], [9.464, 0.402, 20.806], [6.578, 2.476, 15.714], [6.934, 7.4, 20.605], [0.148, 0.497, 17.798], [1.735, 9.152, 22.564], [3.044, 7.018, 16.729], [6.985, 5.656, 22.565], [0.498, 8.132, 17.068], [10.149, 5.924, 15.713], [9.882, 1.474, 16.284], [5.213, 0.985, 15.677], [8.763, 8.074, 15.519], [4.953, 9.588, 16.099], [2.066, 3.994, 18.427], [3.1, 5.656, 21.091], [5.686, 0.403, 22.193], [4.543, 9.153, 22.617], [6.982, 2.152, 22.562], [1.805, 9.792, 14.995], [1.887, 7.266, 18.322], [9.794, 5.651, 22.615], [1.684, 3.904, 20.608], [0.8, 8.014, 14.52], [8.35, 2.15, 21.092], [8.351, 5.651, 21.09], [4.541, 2.157, 22.619], [8.64, 3.207, 16.234], [5.499, 9.687, 18.164], [4.256, 5.629, 14.476], [9.461, 3.899, 20.807], [7.916, 9.112, 18.901], [3.101, 2.156, 21.09], [6.934, 0.403, 20.606], [2.774, 2.107, 18.908], [5.686, 3.905, 22.194], [6.371, 7.894, 18.548], [6.931, 3.905, 20.608], [5.942, 2.24, 17.855], [1.684, 0.406, 20.606], [9.462, 7.402, 20.803], [6.71, 4.015, 18.515], [8.344, 5.233, 18.627], [3.019, 5.703, 19.068], [7.106, 0.635, 18.442], [5.674, 5.826, 18.549], [4.212, 7.405, 20.804], [9.794, 9.151, 22.617], [1.957, 0.328, 18.44], [0.671, 5.562, 18.24], [4.696, 5.768, 16.662], [2.682, 9.046, 19.012], [1.827, 5.22, 15.465], [10.164, 0.228, 12.598], [5.538, 0.667, 13.382], [7.452, 4.096, 12.286], [1.65, 2.139, 13.6], [1.514, 4.814, 10.947], [3.48, 7.385, 14.14], [8.153, 2.277, 19.047], [4.819, 6.356, 11.987], [1.014, 6.633, 12.412], [6.249, 4.38, 16.483], [3.26, 2.174, 15.981]]}, "run_times": ["melt and quench of 2 cells with the learned potential PET-MAD, 64 runs (156 atoms): 2,071 to 7,393 s each on 4 vCPUs (AMD EPYC, Intel Xeon).", "r²SCAN relaxation, 126 runs (156 atoms): 105 to 1,042 s each on 16 vCPUs (AMD EPYC, Intel Xeon).", "HSE06 single point, 4 runs (156 atoms): 309 to 415 s each on 16 vCPUs (AMD EPYC)."]}